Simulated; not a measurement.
{"formula": "BaSrPtO3", "space_group": "C2/m", "property": "refractive index and optical absorption", "method": {"name": "r²SCAN by independent particles, moved to HSE06's gap, without excitons, local fields, phonons or spin–orbit coupling", "program": "dft", "known_error": "In our tests on 54 crystals with direct gaps over 1.2 eV, it missed the refractive index measured below the gap by 3% on average, while Abbe numbers were about a quarter too high, and absorption near the edge was often only half the measured."}, "notes": ["If p, d or f levels of Pt form a band edge, spin–orbit coupling mixes them, which can brighten a weak or forbidden transition, though not one that parity forbids, and can shrink the spread between polarisations.", "The onsets share the error of HSE06's gap. We have no test on such crystals, and in our tests on nine compounds of Pd, Pt or Ir without moments, none an oxide, fluoride or chloride, HSE06 missed the measured gap by 0.3 eV on average, either way.", "Coordinates of k are in the reciprocal axes of the conventional cell."], "caution": "Some of these results are doubtful; see the notes after them.", "structure": {"cell": {"a": 13.577, "b": 4.006, "c": 7.556, "beta": 106.12}, "sites": [["Ba", "4i", 0.1444, 0, 0.0743], ["Sr", "4i", 0.148, 0, 0.5717], ["Pt", "4i", 0.4995, 0, 0.7456], ["O", "4i", 0.0007, 0, 0.712], ["O", "4i", 0.3406, 0, 0.6602], ["O", "4i", 0.3425, 0, 0.1814]], "relaxed_in": "r²SCAN", "starting_structure": "a calculated one from the Alexandria database"}, "values": {"refractive_index_at_long_wavelengths": 2.27, "electronic_permittivity": 5.13, "refractive_index_at_589_nm": 2.41, "refractive_index_at_589_nm_by_polarisation": {"along c": 2.29, "perpendicular to the bc plane": 2.39, "along b": 2.55}, "birefringence_at_long_wavelengths": 0.182, "birefringence_at_589_nm": 0.266, "abbe_number": null, "onset_of_direct_absorption_at_1_per_μm_eV": 2.71, "onset_above_band_gap_eV": 0.55, "onset_of_direct_absorption_at_10_per_μm_eV": 3.53, "direct_absorption_at_589_nm_per_μm": 0, "efficiency_of_an_ideal_solar_cell_0.5_μm_thick_by_direct_absorption_percent": 10.6}, "ground_state": {"method": "r²SCAN", "program": "dft", "energy_above_hull_meV_per_atom": 6, "magnetic_order": "none"}, "notes_on_the_results": {"notes": ["Every transition is moved up by 0.88 eV, which makes the least direct gap 2.16 eV, as in HSE06. That is also its band gap.", "The transition across r²SCAN's least direct gap, at the zone-boundary point k = (0.5, 0.5, 0), is weak: its Kane energy 2|p|²/m is 0.09 eV, as a mean over polarisations. The first transition at that point whose mean Kane energy is 1 eV or more lies 0.57 eV higher.", "Direct absorption that is under 1 per μm, but can still matter in a thick piece, begins at the least direct gap of 2.16 eV.", "Some polarisation reaches 1 per μm at 2.25 eV, but from 2.29 to 2.64 eV none does, and only at 2.99 eV do they all. The first polarisation lies perpendicular to the bc plane and the last at 4° from c, 87° apart. In between, the strongest absorption falls back to 0.93 per μm, at 2.46 eV.", "Up to 9 eV, the mean ε₂, smoothed, has peaks of 4.7 at 4.0 eV and 8.1 at 7.3 eV.", "The mean index rises by 0.1465 from 656 to 486 nm, for an Abbe number of 9.6, which doesn't count, since the crystal absorbs at or near those wavelengths.", "Sunlight (AM1.5G) offers 11.4 mA/cm² above the band gap of 2.16 eV, of which a film 500 nm thick on a mirror, with no reflection at its front, absorbs 6.2. With only the radiative loss of a perfect absorber with that gap, a film's efficiency would be 10.6%.", "Spin–orbit coupling, which is left out, narrows the least direct gap by 0.15 eV, and may move the onsets by as much. The absorption at 589 nm could then be much stronger.", "A weaker band lies below the main absorption, and the onset at 1 per μm may be either's.", "The remaining notes are on the crystal's structure and ground state.", "In our tests on compounds of Rh, Ir, Pd, Pt or Au with oxygen or a halogen, so narrow a gap in r²SCAN was typically 45 to 65% narrower than HSE06's, which may itself be too wide."]}, "run_times": {"this_property": ["HSE06 single point with band energies (12 atoms, 80 k-points, bands at 4 k-points): 26 s on 16 vCPUs (AMD EPYC).", "r²SCAN single point with independent-particle optics, 2 runs (12 atoms, 200 k-points): 26 s (1 k-point for the optics, 47 empty bands) and 14 min (71 empty bands) on 4 vCPUs (AMD EPYC).", "Together these used 64 vCPU-minutes."]}}